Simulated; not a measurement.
{"formula": "AgBiSnS3", "space_group": "P2_1/m", "property": "Bader charges", "method": {"name": "r²SCAN+rVV10, with Bader's analysis of the density", "program": "our DFT code", "known_error": "In our tests on over 100 crystals, our DFT code's and VASP's mean charges of an element differed by 0.01 e in the median, and by about 0.3 e at most, in perchlorates, where our DFT code's match a calculation with all the electrons."}, "notes": ["Sites are numbered by element in the order of the structure's list, and are given only where an element's atoms differ by 0.05 e or more.", "A Bader charge is not an oxidation state: in a salt it's usually smaller, and in an alloy it also counts how the atoms share the space.", "Our own script averages the atoms' charges, and gives any maximum of the density on a bond between two like atoms of a non-metal or metalloid to those atoms.", "The values leave out spin–orbit coupling.", "The remaining notes are on the crystal's structure and ground state.", "r²SCAN+rVV10 puts Cu's and Ag's filled d levels too high, so such a compound's gap is typically 0.6 to 1.1 eV too narrow, and can close.", "With spin–orbit coupling a gap in r²SCAN+rVV10 is usually too narrow, so it needn't be nearer the real one than the gap without."], "structure": {"cell": {"a": 8.825, "b": 3.921, "c": 8.514, "beta": 98.43}, "sites": [["Ag", "2e", 0.1026, 0.25, 0.0695], ["Bi", "2e", 0.6408, 0.25, 0.6802], ["Sn", "2e", 0.7696, 0.25, 0.2168], ["S", "2e", 0.336, 0.25, 0.581], ["S", "2e", 0.3904, 0.25, 0.1118], ["S", "2e", 0.9998, 0.25, 0.7562]], "relaxed_in": "r²SCAN+rVV10", "starting_structure": "a calculated one from the Alexandria database"}, "values": {"mean_charges_e": {"Ag": 0.32, "Bi": 1.32, "Sn": 1.08, "S": -0.9}, "charges_of_unlike_sites_e": {"S1": -0.98, "S2": -0.84, "S3": -0.9}, "mean_basin_volumes_Å3": {"Ag": 18.1, "Bi": 22.2, "Sn": 23.5, "S": 27.3}}, "ground_state": {"method": "r²SCAN+rVV10", "program": "our DFT code", "energy_above_hull_meV_per_atom": 111, "magnetic_order": "none"}, "run_times": {"this_property": ["Our DFT code, r²SCAN+rVV10 single point with Bader charges (12 atoms, 150 k-points): 14 s on 16 vCPUs (AMD EPYC)."]}}